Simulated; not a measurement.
{"formula": "YInF6", "space_group": "Fm-3m", "property": "Seebeck coefficient against doping and temperature", "of": {"carriers": "holes"}, "method": {"name": "Boltzmann equation at a constant relaxation time, on HSE06's bands with spin–orbit coupling", "program": "The DFT code and BoltzTraP2 26.3.1", "known_error": "In our only tests with gaps over 1 eV in r²SCAN, on three oxides and TiCoSb, whose gaps reach 2.2 eV, it fell short of all 14 measured coefficients, typically by a third. Our tests had bands that were fitted to HSE06's levels at fewer k-points."}, "notes": ["Each mass is that of one parabolic band with as many holes and the same conductivity or Seebeck coefficient.", "While one sign of carrier conducts, the coefficient depends on how the relaxation time changes with energy, and not on its length. The second set of values has scattering in proportion to the density of states, which in doped crystals missed measurements by more, nearly always falling short, and sometimes had the wrong sign.", "Doping only moves the Fermi level in the static crystal's bands, which is crude at 10²¹ per cm³. Phonon drag and polarons are left out, and whether the crystal can be so doped or so heated isn't calculated.", "The remaining notes are on the crystal's structure and ground state.", "The gap of a halide in r²SCAN is typically 25 to 35% too narrow, by our tests."], "caution": "Some of these results are doubtful; see the notes after them.", "values": {"net_doping_per_cm3": [1e+18, 1e+19, 1e+20, 1e+21], "seebeck_coefficient_microvolt_per_K": {"300 K": [824, 625, 427, 229], "600 K": [885, 686, 488, 290], "900 K": [927, 728, 530, 332]}, "seebeck_coefficient_with_scattering_by_density_of_states_microvolt_per_K": {"300 K": [806, 608, 410, 215], "600 K": [864, 665, 467, 268], "900 K": [901, 703, 504, 306]}, "conductivity_over_relaxation_time_1e18_per_ohm_m_s": {"300 K": [0.0059, 0.059, 0.59, 5.8], "600 K": [0.0052, 0.052, 0.52, 5.1], "900 K": [0.0046, 0.046, 0.46, 4.5]}, "fermi_level_below_the_valence_band_top_eV": {"300 K": [-0.19, -0.13, -0.07, 0.0], "600 K": [-0.42, -0.3, -0.18, -0.06], "900 K": [-0.68, -0.5, -0.32, -0.14]}, "conductivity_mass_in_electron_masses": {"300 K": [4.8, 4.8, 4.8, 4.8], "600 K": [5.4, 5.4, 5.5, 5.5], "900 K": [6.2, 6.2, 6.2, 6.3]}, "seebeck_mass_in_electron_masses": {"300 K": [13, 13, 13, 12], "600 K": [10, 10, 10, 10], "900 K": [9.5, 9.5, 9.5, 9.4]}, "highest_power_factor_over_relaxation_time_1e10_W_per_m_K2_s": {"300 K": 31, "600 K": 43, "900 K": 50}, "doping_at_that_power_factor_per_cm3": {"300 K": 1e+21, "600 K": 1e+21, "900 K": 1e+21}, "seebeck_coefficient_at_that_power_factor_microvolt_per_K": {"300 K": 229, "600 K": 290, "900 K": 332}, "gap_of_these_bands_eV": 8.28}, "structure": {"cell": {"a": 8.488}, "sites": [["Y", "4a", 0, 0, 0], ["In", "4b", 0.5, 0.5, 0.5], ["F", "24e", 0.2558, 0, 0]], "relaxed_in": "r²SCAN", "starting_structure": "a calculated one from the Alexandria database"}, "ground_state": {"method": "r²SCAN", "program": "dft", "energy_above_hull_meV_per_atom": 53, "magnetic_order": "none"}, "notes_on_the_results": {"notes": ["HSE06's levels were calculated at every k-point. A rough fit to them, from r²SCAN's bands, served only to choose the first of those k-points.", "The bands have a gap of 8.28 eV, against a gap of 6.88 eV in r²SCAN with spin–orbit coupling.", "Within 0.3 eV of their top, the valence bands have maxima at Γ (one valley, shared by 2 bands), at Γ (one valley, 0.03 eV lower), at L (4 valleys, 0.12 eV lower), at a point near k = (0.38, 0.36, 0.36) (one valley, 0.23 eV lower) and further off at other points. Here k is in the reciprocal axes of the conventional cell. Valleys with a barrier of under 15 meV between them count as one. Where two bands cross, the interpolation can make the crossing look like a valley.", "The sums count the calculated bands' states within 1.2 eV of the band edges, with BoltzTraP2's limit on the Fermi function's argument (fd._FD_XMAX) set to 60. For the second set, our script finds the mean squared velocity at each energy in bins of 0.005 meV, on up to eight randomly shifted k-meshes.", "BoltzTraP2 interpolated the bands from 57 k-points that symmetry leaves distinct, and misses further points near the edges by about 1 meV. As a check, the sums were repeated with those further points in the interpolation, with other random shifts. That changes the given tables of Seebeck coefficients and conductivities by 1% or less, with a coefficient's size taken as at least 86 μV/K and at most 500.", "The highest power factor is sought among the dopings of 10¹⁷ to 10²¹ per cm³ that give the coefficient the carriers' own sign, and leave the Fermi level within 0.5 eV of the gap. At 300, 600 and 900 K it is still rising at one of those limits."]}, "run_times": {"this_property": ["r²SCAN+SOC single point with band energies, 4 runs (8 atoms, 4×4×4 k-mesh): from 12 s (bands at 7 k-points) to 19 s (bands at 16 k-points) on 4 vCPUs (Intel Xeon), summing to 58 s.", "r²SCAN+SOC single point with band energies (8 atoms, 4×4×4 k-mesh, bands at 51 k-points): 10 s on 16 vCPUs (Intel Xeon).", "Gaussian-process model of a hybrid's correction to the bands, 3 runs: 1 to 2 s each on 4 vCPUs (AMD EPYC), summing to 5 s.", "HSE06+SOC single point with band energies, 2 runs (8 atoms, 3×3×3 k-mesh, light settings): 33 s (bands at 18 k-points) and 46 s (bands at 28 k-points) on 16 vCPUs.", "HSE06+SOC single point with band energies, 2 runs (8 atoms, 3×3×3 k-mesh, light settings): 37 s (bands at 7 k-points) and 6.9 min (bands at 86 k-points) on 16 vCPUs (Intel Xeon).", "BoltzTraP2, band interpolation and Boltzmann transport, 2 runs (8 atoms, 14 bands): 35 s (85 irreducible k-points) and 49 s (57 irreducible k-points) on 4 vCPUs (Intel Xeon).", "BoltzTraP2, band interpolation and search for valleys (8 atoms, 14 bands, 57 irreducible k-points): 3 s on 4 vCPUs (Intel Xeon).", "Together these used 2.6 vCPU-hours."]}}